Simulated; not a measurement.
{"formula": "Ba2Au6Sn3", "space_group": "P-62m", "property": "relaxed structure and formation energy", "method": {"name": "r²SCAN", "program": "dft", "known_error": "On alloys and other crystals with few anions or none in our tests, it missed measured formation enthalpies by 0.05 eV per atom and volumes by 1.5% on average. Its competing phases and elements may have used any of our builds. Put on one zero, their energies agreed within 0.13 meV per atom in nine of ten, but about one magnetic run in fifty ended in another state."}, "notes": ["A learned potential took the relaxation's first steps, and DFT finished it. No distortion of lower symmetry was looked for, except any that an order of spins or orbitals brings, so the crystal may be unstable against one.", "The values with spin–orbit coupling rest on a further run, with no atom moved. All the others leave it out.", "The hull is built from a list of measured and predicted phases of these elements, in the same method. Most of those were relaxed by a learned potential and then loosely by DFT, which in a few left the potential's cell as it was.", "In our tests the cohesive energies of 22 transition metals missed by 0.4 eV per atom on average, and a compound carries its elements' errors in proportion.", "The states at the Fermi level are averaged over about 0.1 eV.", "A label such as Au1 counts that element's sites, in the structure's order.", "The formation energy is relative to bcc Ba, fcc Au and grey Sn.", "Our list of phases has no other structure of this formula, so none was compared.", "r²SCAN puts grey tin, the reference for Sn, about 0.1 eV per atom too far below white tin, the metal (against the real difference in Mehl et al., arXiv:2010.07168). So a metal's formation energy can be about 0.1 eV too high for each Sn atom, as our fit to measured intermetallics also finds, with a wide scatter. That changes its energy above the hull only where elemental Sn is a competing phase."], "caution": "Some of these results are doubtful; see the notes after them.", "structure": {"cell": {"a": 8.245, "c": 4.956}, "sites": [["Ba", "2c", "1/3", "2/3", 0], ["Au", "3f", 0.1977, 0, 0], ["Au", "3g", 0.6592, 0, 0.5], ["Sn", "3g", 0.3282, 0, 0.5]], "relaxed_in": "r²SCAN", "before_relaxation": {"source": "a calculated one from the Alexandria database", "space_group": "P-62m", "cell": {"a": 8.336, "c": 4.982}, "sites": [["Ba", "2c", "1/3", "2/3", 0], ["Au", "3f", 0.1976, 0, 0], ["Au", "3g", 0.6618, 0, 0.5], ["Sn", "3g", 0.3309, 0, 0.5]]}}, "values": {"formation_energy_eV_per_atom": -0.518, "energy_above_hull_meV_per_atom": 55, "cohesive_energy_eV_per_atom": 3.64, "band_gap_eV": 0.0, "states_at_fermi_level_per_eV_per_atom": 0.43, "unenhanced_sommerfeld_coefficient_mJ_per_K2_per_mol_of_atoms": 1.01, "density_g_per_cm3": 10.32, "volume_Å3_per_atom": 26.52, "magnetic_order": "none", "formation_energy_with_spin_orbit_eV_per_atom": -0.509, "band_gap_with_spin_orbit_eV": 0.0, "states_at_fermi_level_with_spin_orbit_per_eV_per_atom": 0.45, "dimensions_of_bonding": 3, "is_polar": false, "nearest_neighbours_Å": {"Au–Sn": 2.7, "Ba–Au": 3.45}, "neighbours": {"Ba": "9 Au (3 at 3.45 and 6 at 3.68 Å) and 6 Sn at 3.72 Å", "Au1": "2 Sn at 2.70 Å, 6 Au (2 at 2.82 and 4 at 3.48 Å) and 2 Ba at 3.45 Å", "Au2": "3 Sn (1 at 2.73 and 2 at 2.76 Å), 4 Au at 3.48 Å and 4 Ba at 3.68 Å", "Sn": "5 Au (2 at 2.70, 1 at 2.73 and 2 at 2.76 Å) and 4 Ba at 3.72 Å"}, "lowest_mixture_of_other_formulas": [{"formula": "BaAu2Sn2", "space_group": "P4/nmm", "share_of_atoms": 0.606, "formation_energy_eV_per_atom": -0.641}, {"formula": "BaAu5", "space_group": "P6/mmm", "share_of_atoms": 0.273, "formation_energy_eV_per_atom": -0.486, "structure_is_from": "the Materials Project"}, {"formula": "BaAu5Sn2", "space_group": "Pnma", "share_of_atoms": 0.121, "formation_energy_eV_per_atom": -0.424, "structure_is_by_analogy": true}], "energy_above_that_mixture_meV_per_atom": 55}, "notes_on_the_results": {"notes": ["In a separate calculation of its elastic constants at 0 K, a strain lowered the structure's energy, so it came out mechanically unstable. These values are for it undistorted.", "No lower state came from starting with parallel spins."]}, "run_times": {"relaxation_and_ground_state": ["The learned potential PET-MAD, first guess at the structure, which DFT may not use (11 atoms): 12 s on 4 vCPUs (AMD EPYC).", "r²SCAN single point, 5 runs (11 atoms): from 18 s (175 k-points, light settings) to 51 s (175 k-points, spin-polarised, light settings) on 4 vCPUs (Intel Xeon), summing to 2.8 min.", "r²SCAN relaxation, 2 runs (11 atoms): 13 s (200 k-points, 4 steps) and 24 s (360 k-points, 5 steps) on 16 vCPUs (AMD EPYC).", "r²SCAN single point with band energies (11 atoms, 200 k-points, bands at 88 k-points): 19 s on 16 vCPUs (AMD EPYC).", "r²SCAN single point with density of states (11 atoms, 96 k-points, 768-point k-mesh for the density of states): 69 s on 4 vCPUs (Intel Xeon).", "r²SCAN+SOC single point with density of states (11 atoms, 96 k-points, 768-point k-mesh for the density of states): 37 s on 16 vCPUs (AMD EPYC).", "Together these used 41 vCPU-minutes."]}}